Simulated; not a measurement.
{"formula": "CdSe", "space_group": "P6_3mc", "property": "point defect", "of": {"defect": "N on Se's site"}, "method": {"name": "r²SCAN+rVV10 supercell at one k-point, searched from several starting structures in PBEsol, corrected for its size, and set against HSE06's band edges, with the energies of the states that are stable or nearly so from a larger supercell of 96 atoms", "program": "VASP 6.6.1, with our DFT code for the band edges and the permittivity, and pydefect 0.10.1 for the correction", "known_error": "Twenty-four acceptors' levels were 0.26 eV from measured ones on average, and mostly too deep, and localised holes were up to 0.8 eV too deep; formation energies were 0.5 eV off for Schottky and Frenkel pairs, nearly all in halides, and a like calculation of neutral oxygen vacancies was 0.8 eV off; those tests had no larger supercell, with which 21 acceptors' error fell from 0.22 to 0.16 eV."}, "notes": ["Charges from +3 to −1 were calculated, in a supercell of 48 atoms whose images lie 11.1 Å apart. There, at one mean-value k-point, away from Γ, VASP relaxed 23 defect structures with PBEsol, and then, with r²SCAN+rVV10, the best at each charge that the defect held. A relaxation stops, often at its first step in the second functional, once it is predicted to gain under 4 meV more in the first or 8 meV in the second, and that gain is counted. One that runs out of steps may have up to 50 meV left. The size correction (after Kumagai and Oba) uses a static permittivity of 9.4 to 9.9 by axis.", "N₂ is taken as no richer than at 1000 K and 1 bar, and all else is at 0 K."], "caution": "Some of these results are doubtful; see the notes after them.", "structure": {"cell": {"a": 4.317, "c": 7.042}, "sites": [["Cd", "2b", "1/3", "2/3", 0], ["Se", "2b", "1/3", "2/3", 0.3757]], "relaxed_in": "r²SCAN+rVV10", "starting_structure": "a measured one from the Crystallography Open Database"}, "values": {"host_band_gap_eV": 1.58, "stable_charges": [0, -1], "further_charges_may_be_stable": true, "transition_levels": [{"charges": "0/-1", "above_valence_band_eV": 0.19, "below_conduction_band_eV": 1.4}], "formation_energy_with_fermi_level_at_valence_band_top_eV": {"+3": 4.0, "+2": 3.75, "+1": 3.83, "0": 3.54, "-1": 3.72}, "formation_energy_with_fermi_level_in_mid_gap_eV": 2.93, "growth_for_these_energies": {"favours_the_defect": "most", "chemical_potentials_from_elements_at_0_K_eV": {"N": -1.03, "Se": -1.45}, "in_equilibrium_with": ["elemental Cd", "N₂ gas at 1000 K and 1 bar"]}, "unpaired_electrons": {"0": 1, "-1": 0}}, "ground_state": {"method": "r²SCAN+rVV10", "program": "our DFT code", "energy_above_hull_meV_per_atom": 0, "magnetic_order": "none"}, "notes_on_the_results": {"notes": ["Aligned by the mean electrostatic potential, HSE06's valence-band top lies 0.27 eV below r²SCAN+rVV10's, and its conduction-band bottom 0.24 eV above r²SCAN+rVV10's, whose gap is 1.08 eV with the supercell's settings. Unless it is said below, a deep level stays put while those edges move, so its depth changes by that edge's shift.", "With r²SCAN+rVV10, VASP also relaxed the states that are stable or nearly so in a larger supercell, of 96 atoms whose images lie 14.1 Å apart, and corrected them likewise. That changed their energies by +0.14 eV at +3, +0.11 eV at +2, +0.08 eV at +1, −0.02 eV at 0, −0.15 eV at 0 with the hole trapped and −0.05 eV at −1. The results include those changes, while the structures, the relaxation that follows a capture and any other state's energy are the first cell's. Counting from the valence-band top, the first cell alone gave (+2/0) at 0.01 eV; (0/−1) at 0.12 eV.", "At the level (0/−1) the hole is localised on a single N (one with 4 Cd neighbours), though it is at the point of spreading. Its energy is taken from the orbital that it empties, in the distorted cell with that orbital filled, since r²SCAN would spread it out, and moves with the valence-band top from r²SCAN to HSE06. It isn't known whether the defect can turn positive, since no starting structure put a second hole into the first one's distortion.", "At a charge of −1, it has 4 Cd at 2.18 Å, where Se had 4 Cd at 2.64 Å. At a charge of 0 the defect has the localised hole. 40% of its orbital is on one N, with 9% on one Cd nearby. The N's 4 bonds to Cd, of 2.18 Å, lengthen by between 0.12 and 0.21 Å.", "At a charge of +1 it or the atoms near it can rearrange, but the best such structure that was found misses being stable by 0.29 eV where it comes nearest: it has 1 Se at 1.98 Å and 3 Cd at 2.23 Å, where Se had 4 Cd at 2.64 Å, and lies 1.3 Å off the site, and one Se atom has moved 1.2 Å towards the defect's site.", "The following capture's numbers are only for information, and aren't settled, since the carrier is loosely trapped, and in GaN such a one's emission came out 0.8 eV too low. At a charge of 0 the defect can capture an electron from the conduction-band bottom, which frees 1.40 eV. The atoms then move, by 3.6 amu^½ Å in mass-weighted distance, and give 0.60 eV to phonons, so the emission peaks at 0.79 eV. Of that relaxation, 0.10 eV is the correction for the cell's size, mostly for the ions' polarisation beyond it. The motion and its forces are only those within the cell. By the forces that set off that motion, the phonons' mean energy is 20 meV, and so the Huang–Rhys factor is 31. That makes the band 0.26 eV wide at half its height in the cold, and 0.43 eV at 300 K. The two states' parabolas cross 0.26 eV up, which is the classical barrier to capture without light. Any error in HSE06's gap passes into these energies.", "At a charge of 0 the hole is no deeper than so loose a carrier can come out too deep, so it may not be localised at all. In GaN, two holes that spread as far over their neighbours as this one still came out about 0.2 eV too deep in the larger supercell. Only the nearest neighbours are listed, so longer bonds may be left out.", "The remaining notes are on the crystal's structure and ground state.", "At its size, the gap in r²SCAN+rVV10 is typically 20 to 40% too narrow, by our tests, and can be under half the real one."]}, "run_times": {"this_property": ["Our DFT code, r²SCAN single point, 2 runs (4 atoms): 6 s (108 k-points) and 7 s (486 k-points) on 4 vCPUs (AMD EPYC).", "Our DFT code, r²SCAN single point with band energies, 3 runs (4 atoms): from 5 s (108 k-points, bands at 3 k-points) to 8 s (108 k-points, bands at 64 k-points) on 4 vCPUs (AMD EPYC), summing to 20 s.", "Our DFT code, HSE06 single point (4 atoms, 196 k-points): 13 s on 16 vCPUs (AMD EPYC).", "Our DFT code, r²SCAN DFPT Γ-point phonons, permittivity and Born charges with their ground state (4 atoms, 245 k-points, 700-point k-mesh for the density and further k-points of its own for the field's response): 83 s on 4 vCPUs (AMD EPYC).", "pydefect, finite-size charge corrections, 31 runs: 1 to 3 s each on 4 vCPUs, summing to 83 s.", "Its runs, timed or not, include those on the perfect crystal, and any on an element, but not those behind its hull of competing phases."]}}